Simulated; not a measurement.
{"what": "The passage of one Ru atom through graphene with a six-atom hole (one ring).", "series": ["Metals through graphene with a six-atom hole (one ring) (the metal changes)", "Ru through openings in graphene (the opening changes)", "Ru through sheets with a six-atom hole (one ring) (the sheet changes)"], "method": "Plane-wave PAW DFT in our DFT code, with a smooth cutoff about 450 eV, Gaussian smearing of 0.05 eV, a dipole correction and a search for lower electronic states at each minimum and top. Structures, and every value that names no other method, are from r²SCAN+rVV10 on a shifted 2×2 k-mesh, at its own lattice constant. The values of HSE06+rVV10, rev-vdW-DF2, RPBE are single points at those structures, and not their own minima or saddles. HSE06's rVV10 has our DFT code's own fitted damping. RPBE has no dispersion. Each value under energies includes the change that r²SCAN+rVV10 gave on a shifted 4×4 k-mesh. The periodic cell is neutral, with one guest, and the sheet free-standing, with no substrate, metal film or field. Energies are static, with no zero-point or thermal terms, and with collinear spin and no spin–orbit coupling.", "search": "The learned potential PET-MAD-S 1.6 proposed the structures: it dropped the atom on up to ten spots of each face (or of one, where they're alike) and put it at 16 random places in the sheet, all within 3.4 Å of the defect's middle. The minima and tops given here were then relaxed in r²SCAN+rVV10, with every atom free and the cell fixed, the tops by a climbing elastic band. The atom was also dropped into the widest channel in r²SCAN+rVV10 itself. The path is the lowest over all those hops, which may be joined through copies by symmetry. Hops that looked far lower than the highest weren't climbed. No path was tried on which the atom stays behind in place of one of the sheet's, so a lower route may exist. The landings and the path were chosen on the coarser k-mesh. In choosing the deepest minimum, two more within 0.15 eV of the lowest were also compared on the finer one.", "lab_check": "The barriers are unchecked, as we found no measured one for a metal's passage through a known opening. Against related measurements, mostly on supported sheets or bulk crystals, r²SCAN+rVV10 missed two of our marks. Taking a top under the free atom's energy plus 0.3 eV as passable, it gave 4 of 5 reported outcomes (3 of them inferred with DFT's help), but not the only one that was blocked, Au at bilayer silica. For K on graphene it gave a binding 46% (0.46 eV) stronger, and a height just over 7% lower, than those on graphite, against marks of 25% and 7%. It met our marks on 6 bond lengths in graphene's holes (1.2% off on average; 4 are EXAFS fits of N-doped carbon powders) and on adatoms' sites and magnetism (5 of 6 right, but not Co's site).", "known_errors": "The search can miss a lower path or minimum. A second one, with other random starts and twice the effort, moved 5 of 58 random cases' barriers by over 0.1 eV: one down by 0.4 eV (53%), and four up by 8 to 14%. Another learned potential led DFT to a barrier over 0.1 eV lower in 2 of 27 (by 4 to 5%), and to such a deeper minimum in 1 of 28 (by 7% of its binding). Cells about twice as large moved 10 barriers by 0.05 eV on average (1.5% of their mean, but 45% of the smallest), and their binding energies by up to 7%, though the cases that depend most on the k-mesh weren't among them. In 4 cases VASP, on the same structures, differed by up to 0.02 eV in the barrier (at most 8%) and up to 0.13 eV in the binding energy (29% of that one).", "definitions": "A minimum counts if the guest has pulled none of the sheet's atoms from its place and lies within 4.2 Å of the defect's axis, or else only where no other was found. A landing is the lowest such one that an atom dropped from that side relaxed into, which can lie within the sheet, or at which the proposed paths stopped at over 0.5 Å from the middle on that side, if the way from there has the same top. A barrier is the path's top over that landing, so it leaves out the energy to get away again afterwards. The binding energy is the free atom's and the empty sheet's, less that of the deepest minimum that counts, which needn't lie on the path. A height is over the sheet's middle plane, as that lies about the atom. The solid metal is hcp Ru.", "empty_sheet": {"cell": "C66", "unstrained_lattice_constant_A": 2.455, "faces_are_alike": true, "widest_straight_channel_radius_to_the_nuclei_A": 2.92, "buckling_A": 0.0, "cell_moment_muB": {"r²SCAN+rVV10": 0.0, "HSE06+rVV10": 0.0, "rev-vdW-DF2": 0.0, "RPBE": 0.0}, "work_function_of_the_upper_face_eV": 4.36, "about": "This is the lowest form that was found from starts near the plain cut. One whose atoms have hopped to other sites could be lower.", "largest_move_as_the_opening_relaxed_A": 0.09}, "free_atom_moment_muB": {"r²SCAN+rVV10": 4.0, "HSE06+rVV10": 4.0, "rev-vdW-DF2": 4.0, "RPBE": 4.0}, "outcome": "From above the atom relaxes as far as it does from below, so no barrier was found on the way in. What holds it back is the depth of its minimum. In r²SCAN+rVV10 the opening holds the atom 6.0 eV more tightly than the perfect sheet does, so getting away costs more than passing.", "energies": {"barrier_from_above_eV": {"r²SCAN+rVV10": 0.0}, "binding_energy_eV": {"r²SCAN+rVV10": 7.4, "HSE06+rVV10": 7.19, "rev-vdW-DF2": 8.33, "RPBE": 7.46}, "deepest_minimum_over_the_solid_metal_eV": {"r²SCAN+rVV10": -0.73}, "deepest_minimum_over_an_adatom_on_the_perfect_sheet_eV": {"r²SCAN+rVV10": -5.96, "HSE06+rVV10": -5.83, "rev-vdW-DF2": -6.51, "RPBE": -6.54}}, "agreement": {"binding_energy": "The 4 functionals span 1.14 eV (15% of r²SCAN+rVV10's value), and agree on the sign."}, "landing_from_above": {"height_A": 0.0, "nearest_neighbours_A": {"C": [1.96, 2.38, 2.38]}, "guest_hirshfeld_moment_muB": 2.15, "guest_bader_charge_e": 0.81, "largest_move_of_a_sheet_atom_A": 0.22, "cell_moment_muB": {"r²SCAN+rVV10": 1.86, "HSE06+rVV10": 2.0, "rev-vdW-DF2": 1.32, "RPBE": 1.41}, "about_the_moments": "On the finer k-mesh r²SCAN+rVV10 gives the cell 1.65 μB, so these moments, and the splitting of any levels, come partly from the coarser one.", "work_function_of_the_upper_face_eV": 4.78}, "structures": {"about": "Cartesian positions in Å, from r²SCAN+rVV10, of the guest and of 24 of the sheet's atoms about its way.", "cell": [[14.728, 0.0, 0.0], [-7.364, 12.755, 0.0], [0.0, 0.0, 14.0]], "empty": ["C -1.22 3.55 0.00", "C 0.00 2.92 0.00", "C 2.46 -2.83 0.00", "C 3.69 -3.55 0.00", "C 2.53 -1.46 0.00", "C 2.53 1.46 0.00", "C 3.68 0.71 0.00", "C 1.22 3.55 0.00", "C 2.46 2.83 0.00", "C 3.68 -0.71 0.00", "C 4.92 -1.42 0.00", "C -3.69 -3.55 0.00", "C -4.92 -1.42 0.00", "C -3.68 0.71 0.00", "C -1.23 -4.97 0.00", "C -2.46 -2.83 0.00", "C -1.22 -3.55 0.00", "C -3.68 -0.71 0.00", "C -2.53 -1.46 0.00", "C -2.53 1.46 0.00", "C -2.46 2.83 0.00", "C 1.23 -4.97 0.00", "C 0.00 -2.92 0.00", "C 1.22 -3.55 0.00"], "landing_from_above": ["Ru 0.00 -0.88 0.00", "C -1.22 3.56 0.00", "C 0.00 2.93 0.00", "C 2.43 -2.82 0.00", "C 3.66 -3.54 0.00", "C 2.31 -1.42 0.00", "C 2.50 1.46 0.00", "C 3.64 0.69 0.00", "C 1.22 3.56 0.00", "C 2.45 2.83 0.00", "C 3.58 -0.74 0.00", "C 4.86 -1.42 0.00", "C -3.66 -3.54 0.00", "C -4.86 -1.42 0.00", "C -3.64 0.69 0.00", "C -1.22 -4.97 0.00", "C -2.43 -2.82 0.00", "C -1.22 -3.56 0.00", "C -3.58 -0.74 0.00", "C -2.31 -1.41 0.00", "C -2.50 1.46 0.00", "C -2.45 2.83 0.00", "C 1.22 -4.97 0.00", "C 0.00 -2.83 0.00", "C 1.22 -3.56 0.00"]}, "run_times": ["relaxation with r²SCAN+rVV10 in our DFT code (2 atoms): 4 s on 8 vCPUs (AMD EPYC).", "starting structures, relaxed by the learned potential PET-MAD-S 1.6 (66 atoms): 50 s on 4 vCPUs (AMD EPYC).", "r²SCAN+rVV10 relaxations in our DFT code, with searches for lower electronic states, 24 runs (66 to 67 atoms): 82 to 687 s each on 16 vCPUs (AMD EPYC).", "a search for resting places and paths, by the learned potential PET-MAD-S 1.6 (67 atoms): 103 s on 8 vCPUs (Intel Xeon).", "single points in our DFT code, with searches for lower electronic states, by r²SCAN+rVV10, rev-vdW-DF2, RPBE, 5 runs (1 to 67 atoms): 30 to 603 s each on 16 vCPUs (AMD EPYC).", "HSE06+rVV10 single point in our DFT code, started from r²SCAN+rVV10's, with searches for lower electronic states, 3 runs (1 to 67 atoms): 21 to 62 s each on one H200.", "r²SCAN+rVV10 relaxation of the solid metal in our DFT code (2 atoms): 10 s on 8 vCPUs (AMD EPYC)."]}